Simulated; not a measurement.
{"material": "amorphous SiO₂/largely crystalline HfO₂ with an oxide layer of 50% Pm and 50% Sm, at 10.9×10¹⁴ cations/cm²", "family": "thinner and thicker dipole layers between amorphous silica and largely crystalline hafnia", "design": {"dopant": "Pm", "codopant": "Sm", "share": 50, "cations": 12}, "added_cations_1e14_per_cm2": {"Pm": 5.44, "Sm": 5.44}, "method": "Learned potentials made this structure. NEP89 quenched the two films, and PET-MAD relaxed them, and then, with every mass set to 25 u, melted the middle of the stack at 5000 K, held it at 3200 K for 4.5 ps, cooled it to 1400 K in 9 ps and then to 100 K, and relaxed it. r²SCAN in our DFT code at 500 eV (PAW, Γ point, dipole correction) then relaxed it for up to 12 steps, towards 0.12 eV/Å. Atoms tagged 0 stayed where the potentials put them, and those tagged 2 moved as one body. The undoped stacks' and crystalline oxides' values were calculated beforehand in our DFT code, with the same PAW files. A threshold shift is the vacuum step of a blank, which is the same stack with a layer of HfO₂, less this stack's. The learned potential is poor for open 4f shells, so it melted La in place of Pm, and only the DFT relaxation tells the two apart. There Pm is trivalent, with its 4f electrons held in the core, so their levels are left out of the gap. The learned potential is poor for open 4f shells, so it melted Y in place of Sm, and only the DFT relaxation tells the two apart. There Sm is trivalent, with its 4f electrons held in the core, so their levels are left out of the gap. The blank's layer has as many cations as this one. What HSE06 adds to the blank is taken from a blank with eight. No cell was tested for whether bonds still join the silica to the hafnia.", "check_against_measurements": "At this dose the method failed its check. With La, Al and Y, mean shifts from the blank were 0.37 V off, where predicting no shift gives 0.29, though the three came out in the measured order. From the stack with no layer, which wasn't the check's zero, they were 0.20 V off. The measured values were interpolated or scaled from other doses, and the other elements and quantities are unchecked at this one. No measured shift was compared for Pm. No measured shift was compared for Sm.", "limits": "There is no silicon channel, gate metal or fixed charge, and the layer was put at the interface by hand. The potentials have no explicit long-range electrostatics. PET-MAD's energies favour large dipoles more than r²SCAN's do, so it probably exaggerates differences between layers. The slab's free faces can set its gap. The melt's height is fixed by an assumed volume for each oxide, which the added thickness mostly repeats.", "note": "This is one small glass. Its step scatters from glass to glass by 0.6 to 1.2 V, depending on the layer, so only the mean of many is a prediction. A state's shares are as our DFT code divides it among the atoms, and another division would give other shares.", "caution": "Some of these results are doubtful; see the notes after them.", "zero_of_the_shifts": "The blank only adds HfO₂ to HfO₂, which should shift nothing, yet its vacuum step lies 0.41 ± 0.05 V from that of the stack with no layer, for an unknown cause. So the zero of these shifts is unsure by about that much, and those from the blank were mostly more negative than the measured ones.", "threshold_shift_of_all_cells_V": {"mean": -0.766, "standard_error": 0.071, "cells": 128, "mean_from_the_stack_with_no_layer": -0.356}, "r2SCAN": {"vacuum_step_hafnia_less_silica_eV": -0.9, "slab_gap_eV": 4.112, "highest_filled_state_shares": {"Si": 0.02, "O": 0.95, "Hf": 0.0, "Sm": 0.01, "Pm": 0.02}, "lowest_empty_state_shares": {"Si": 0.0, "O": 0.4, "Hf": 0.59, "Sm": 0.0, "Pm": 0.0}, "threshold_shift_V": -0.825, "largest_force_left_eV_per_angstrom": 0.28, "dopants": {"Pm": {"effective_coordination_number": 5.35, "oxygen_bond_angstrom": 2.378, "share_of_its_oxygens_on_Si": 0.4, "share_of_its_oxygens_on_Hf": 0.32}, "Sm": {"effective_coordination_number": 5.27, "oxygen_bond_angstrom": 2.337, "share_of_its_oxygens_on_Si": 0.4, "share_of_its_oxygens_on_Hf": 0.32}}, "Si_O_Si_bridges": 42, "oxygens_on_one_Si": 12, "O_O_bonds": 0}, "structure_from_the_learned_potentials": {"cell_angstrom": [10.5, 10.5, 31.0], "elements": "Si Si O O O O Si Si O Si Si Si O O Si O O O O O Si Si Si O Si Si O O Si Si O Si O O O O O Si Si O O O O O O O O O O O Si O Si O O O Si O O O Si O O O O O O O O Si Si O O O O O O O O Hf Hf O Hf Hf O O Hf O O Hf Hf O O O Hf O O O O O O O Hf O O Hf Hf Hf Hf O O Hf Hf O O O Hf Hf O O O O O O Hf O O Hf Hf O O O O Hf O O Hf O O O Hf O Hf O Sm Pm O Pm O O O O O Sm O Pm Sm Pm O O O O Sm Pm O Sm Pm O Sm O O O O O", "tags": "010100010111011111010101011000001110111100011011101101011010000110011010122222112222222112211212121211111112222112212221112122121212211111221111111111111111111111111111111111", "positions_angstrom": [[0.085, 1.847, 6.397], [0.299, 9.086, 9.963], [5.733, 1.923, 9.06], [1.583, 8.745, 16.106], [9.48, 2.924, 5.766], [9.494, 8.159, 6.337], [8.336, 3.964, 6.393], [0.271, 10.329, 12.591], [6.788, 7.422, 6.108], [3.774, 4.489, 11.178], [6.812, 1.189, 10.026], [3.678, 3.372, 13.816], [6.843, 3.628, 5.818], [0.869, 5.418, 9.92], [5.828, 8.79, 10.744], [5.328, 4.674, 11.636], [7.025, 7.659, 10.837], [1.055, 7.876, 10.829], [8.656, 5.58, 6.289], [4.898, 7.164, 16.148], [0.212, 9.227, 6.688], [2.259, 8.737, 14.578], [4.4, 2.756, 8.665], [0.324, 1.302, 13.211], [8.275, 7.118, 6.769], [8.328, 7.385, 9.945], [0.588, 10.351, 10.935], [4.267, 8.167, 5.326], [3.259, 9.254, 6.076], [3.869, 7.798, 8.444], [1.657, 8.867, 5.965], [5.261, 3.991, 6.08], [6.65, 6.214, 13.447], [8.918, 6.047, 10.639], [3.153, 5.972, 10.96], [4.216, 2.88, 5.454], [5.276, 8.96, 12.21], [6.27, 1.966, 13.104], [10.146, 4.96, 10.904], [3.677, 3.473, 9.924], [1.594, 2.156, 5.848], [10.28, 0.24, 6.201], [2.362, 7.375, 8.872], [4.758, 8.113, 9.732], [9.402, 9.527, 12.881], [8.092, 7.309, 8.39], [8.305, 1.546, 9.468], [2.959, 3.825, 12.425], [6.516, 1.706, 11.54], [3.715, 9.208, 7.647], [6.03, 4.799, 13.112], [7.259, 8.723, 14.816], [5.203, 6.975, 6.005], [6.922, 3.458, 13.395], [8.313, 3.641, 7.974], [6.89, 0.799, 13.989], [7.331, 10.304, 15.197], [0.012, 2.103, 7.999], [9.254, 8.669, 10.179], [4.516, 6.73, 7.445], [3.172, 1.799, 6.125], [5.078, 5.465, 5.38], [3.427, 1.845, 7.736], [2.66, 7.198, 14.206], [9.752, 3.541, 10.214], [3.462, 0.288, 5.569], [4.916, 3.97, 7.692], [4.679, 2.101, 13.562], [6.5, 10.099, 10.025], [9.313, 2.744, 8.867], [1.877, 6.632, 10.201], [0.502, 9.185, 8.307], [0.477, 2.515, 21.796], [4.36, 4.266, 23.861], [1.883, 2.51, 25.619], [4.692, 6.015, 25.673], [9.942, 2.508, 25.674], [1.884, 6.013, 25.62], [2.838, 0.713, 19.971], [9.546, 6.059, 20.143], [3.25, 9.512, 24.146], [7.132, 9.514, 25.618], [5.837, 7.761, 25.248], [0.586, 4.257, 25.248], [4.36, 0.763, 23.862], [1.832, 7.763, 23.66], [0.585, 7.759, 25.247], [9.986, 6.795, 14.976], [8.072, 0.916, 20.014], [0.588, 0.758, 25.249], [8.5, 9.511, 24.146], [0.094, 0.717, 20.035], [5.748, 2.757, 21.227], [9.612, 0.76, 23.861], [4.078, 2.338, 20.074], [7.082, 7.759, 23.66], [3.129, 4.265, 20.123], [1.883, 9.51, 25.619], [0.395, 9.488, 21.819], [7.134, 6.014, 25.62], [8.251, 4.318, 19.955], [2.952, 9.484, 21.942], [7.076, 4.283, 21.594], [1.888, 5.651, 16.681], [0.142, 7.916, 19.838], [1.501, 7.809, 21.527], [1.646, 4.235, 21.555], [3.249, 6.014, 24.146], [5.835, 0.761, 25.248], [4.692, 9.511, 25.673], [7.13, 2.51, 25.618], [4.183, 9.522, 20.219], [9.402, 9.532, 20.214], [9.943, 6.009, 25.671], [1.832, 4.262, 23.663], [5.752, 5.824, 21.469], [8.499, 2.508, 24.147], [8.5, 6.009, 24.146], [4.69, 2.515, 25.674], [8.172, 9.518, 21.898], [3.004, 2.443, 21.95], [5.405, 0.696, 19.818], [9.61, 4.257, 23.862], [8.234, 2.526, 22.002], [3.25, 2.514, 24.146], [7.082, 0.761, 23.662], [0.391, 4.149, 19.887], [5.835, 4.263, 25.249], [9.574, 2.518, 20.258], [7.08, 4.263, 23.663], [8.258, 6.022, 22.022], [1.832, 0.764, 23.661], [9.611, 7.76, 23.859], [6.825, 7.765, 21.545], [8.087, 7.609, 20.012], [2.948, 6.047, 22.034], [6.741, 0.813, 21.496], [5.427, 7.831, 20.003], [4.361, 7.763, 23.859], [9.942, 9.509, 25.673], [1.515, 0.719, 21.56], [10.344, 3.798, 15.744], [4.122, 6.134, 20.32], [5.673, 9.568, 21.734], [0.042, 1.678, 15.268], [3.701, 0.571, 16.721], [4.403, 5.878, 18.392], [1.577, 3.605, 17.694], [6.936, 3.016, 17.038], [4.749, 4.62, 14.176], [3.674, 9.527, 14.837], [0.473, 6.017, 21.614], [8.7, 9.461, 18.24], [5.066, 7.894, 14.084], [2.836, 7.715, 19.952], [5.291, 4.575, 16.711], [3.096, 7.362, 17.267], [6.422, 7.965, 17.736], [3.932, 2.698, 18.08], [9.8, 5.985, 18.157], [2.623, 3.361, 14.99], [6.3, 10.447, 16.488], [1.088, 5.339, 14.558], [8.778, 7.432, 13.162], [10.461, 5.146, 12.468], [7.768, 1.1, 17.798], [10.041, 7.933, 16.957], [9.503, 2.503, 18.184], [8.686, 4.354, 17.174], [1.602, 1.424, 16.723], [7.143, 5.914, 17.094], [4.118, 9.259, 18.135], [8.75, 0.401, 15.781], [1.402, 9.45, 13.428]]}, "structure_after_r2SCAN": {"cell_angstrom": [10.5, 10.5, 31.0], "elements": "Si Si O O O O Si Si O Si Si Si O O Si O O O O O Si Si Si O Si Si O O Si Si O Si O O O O O Si Si O O O O O O O O O O O Si O Si O O O Si O O O Si O O O O O O O O Si Si O O O O O O O O Hf Hf O Hf Hf O O Hf O O Hf Hf O O O Hf O O O O O O O Hf O O Hf Hf Hf Hf O O Hf Hf O O O Hf Hf O O O O O O Hf O O Hf Hf O O O O Hf O O Hf O O O Hf O Hf O Sm Pm O Pm O O O O O Sm O Pm Sm Pm O O O O Sm Pm O Sm Pm O Sm O O O O O", "tags": "010100010111011111010101011000001110111100011011101101011010000110011010122222112222222112211212121211111112222112212221112122121212211111221111111111111111111111111111111111", "positions_angstrom": [[0.085, 1.847, 6.397], [0.279, 9.076, 9.947], [5.733, 1.923, 9.06], [1.347, 8.617, 15.763], [9.48, 2.924, 5.766], [9.494, 8.159, 6.337], [8.336, 3.964, 6.393], [0.368, 10.319, 12.529], [6.788, 7.422, 6.108], [3.731, 4.43, 11.208], [6.898, 1.103, 9.814], [3.981, 3.098, 13.751], [6.843, 3.628, 5.818], [0.735, 5.455, 9.72], [5.826, 8.882, 10.64], [5.29, 4.721, 11.577], [6.993, 7.727, 10.865], [0.995, 7.829, 10.799], [8.656, 5.58, 6.289], [5.08, 7.226, 15.943], [0.212, 9.227, 6.688], [2.303, 8.838, 14.426], [4.4, 2.756, 8.665], [0.112, 1.278, 13.101], [8.275, 7.118, 6.769], [8.276, 7.436, 9.945], [0.612, 10.351, 10.871], [4.267, 8.167, 5.326], [3.259, 9.254, 6.076], [3.869, 7.798, 8.444], [1.657, 8.867, 5.965], [5.261, 3.991, 6.08], [6.731, 6.173, 13.326], [8.83, 6.066, 10.632], [2.977, 5.841, 10.966], [4.216, 2.88, 5.454], [5.294, 9.311, 12.058], [6.601, 1.922, 12.847], [10.088, 4.991, 10.787], [3.656, 3.414, 9.953], [1.594, 2.156, 5.848], [10.28, 0.24, 6.201], [2.362, 7.375, 8.872], [4.734, 8.067, 9.754], [9.809, 9.17, 12.935], [8.092, 7.309, 8.39], [8.367, 1.444, 9.237], [3.039, 3.785, 12.562], [6.899, 1.553, 11.344], [3.715, 9.208, 7.647], [6.137, 4.746, 12.978], [7.548, 8.674, 14.597], [5.203, 6.975, 6.005], [7.146, 3.47, 13.069], [8.313, 3.641, 7.974], [7.262, 0.826, 13.789], [7.572, 10.263, 14.973], [0.012, 2.103, 7.999], [9.223, 8.7, 10.172], [4.516, 6.73, 7.445], [3.172, 1.799, 6.125], [5.078, 5.465, 5.38], [3.427, 1.845, 7.736], [2.764, 7.359, 13.907], [9.681, 3.525, 10.233], [3.462, 0.288, 5.569], [4.916, 3.97, 7.692], [4.988, 1.982, 13.133], [6.52, 10.032, 9.711], [9.313, 2.744, 8.867], [1.798, 6.594, 10.139], [0.502, 9.185, 8.307], [0.748, 2.658, 21.46], [4.626, 4.408, 23.552], [2.149, 2.652, 25.31], [4.958, 6.157, 25.364], [10.208, 2.65, 25.365], [2.149, 6.155, 25.311], [3.161, 0.892, 19.705], [9.831, 6.222, 19.755], [3.515, 9.654, 23.837], [7.398, 9.656, 25.309], [6.103, 7.903, 24.939], [0.852, 4.399, 24.94], [4.626, 0.905, 23.553], [2.098, 7.905, 23.351], [0.851, 7.901, 24.938], [9.939, 6.427, 14.849], [8.384, 1.061, 19.752], [0.854, 0.9, 24.94], [8.766, 9.653, 23.837], [0.392, 0.835, 19.693], [6.063, 2.912, 20.927], [9.878, 0.902, 23.552], [4.394, 2.512, 19.818], [7.348, 7.901, 23.352], [3.452, 4.419, 19.818], [2.149, 9.652, 25.31], [0.664, 9.652, 21.537], [7.4, 6.156, 25.311], [8.589, 4.456, 19.63], [3.211, 9.615, 21.643], [7.413, 4.44, 21.286], [2.677, 5.413, 16.272], [0.38, 8.076, 19.598], [1.745, 7.953, 21.225], [1.928, 4.362, 21.215], [3.514, 6.156, 23.837], [6.101, 0.903, 24.939], [4.957, 9.653, 25.364], [7.396, 2.652, 25.309], [4.461, 9.698, 19.954], [9.658, 9.692, 19.882], [10.209, 6.151, 25.362], [2.098, 4.404, 23.354], [6.051, 5.948, 21.194], [8.765, 2.65, 23.838], [8.765, 6.151, 23.837], [4.955, 2.657, 25.365], [8.455, 9.624, 21.572], [3.29, 2.61, 21.657], [5.738, 0.864, 19.461], [9.876, 4.399, 23.553], [8.535, 2.684, 21.695], [3.515, 2.656, 23.837], [7.348, 0.903, 23.353], [0.773, 4.185, 19.451], [6.1, 4.405, 24.94], [9.877, 2.652, 19.875], [7.346, 4.405, 23.354], [8.558, 6.16, 21.731], [2.098, 0.906, 23.352], [9.876, 7.902, 23.55], [7.129, 7.897, 21.257], [8.306, 7.628, 19.685], [3.194, 6.185, 21.75], [7.036, 0.981, 21.205], [5.678, 8.002, 19.814], [4.627, 7.905, 23.55], [10.208, 9.651, 25.364], [1.778, 0.86, 21.249], [10.928, 3.742, 15.568], [4.411, 6.29, 20.092], [5.955, 9.774, 21.451], [0.34, 1.527, 15.295], [3.995, 0.76, 16.576], [4.804, 6.131, 18.192], [1.987, 3.594, 17.426], [7.136, 3.262, 16.635], [4.975, 4.408, 14.137], [3.673, 9.49, 15.032], [0.749, 6.108, 21.224], [8.719, 9.502, 18.029], [5.204, 8.016, 13.896], [3.089, 7.845, 19.665], [5.49, 4.854, 16.504], [3.182, 7.521, 17.046], [6.504, 8.076, 17.588], [4.29, 2.87, 17.805], [10.196, 6.224, 17.786], [3.183, 2.65, 15.022], [6.425, 10.434, 16.145], [1.384, 5.378, 14.309], [8.894, 7.185, 13.026], [10.506, 5.237, 12.308], [7.78, 1.274, 17.562], [9.774, 8.055, 16.488], [9.684, 2.564, 17.804], [9.007, 4.565, 16.685], [1.892, 1.311, 16.849], [7.465, 6.218, 16.82], [4.404, 9.384, 17.912], [8.965, 0.243, 15.67], [1.757, 9.833, 13.297]]}, "notes_on_the_results": {"known_limit": "Where our DFT code holds a lanthanide's 4f shell in the core, it uses pslibrary's PAW files with an added f projector. That projector was set by agreement with VASP, so a repeat in VASP isn't wholly independent. "}, "run_times": ["melt and quench of 2 cells with the learned potential PET-MAD, 64 runs (174 atoms): 3,325 to 5,804 s each on 4 vCPUs (AMD EPYC, Intel Xeon).", "r²SCAN relaxation in our DFT code, 128 runs (174 atoms): 193 to 1,130 s each on 16 vCPUs (AMD EPYC, Intel Xeon).", "HSE06 single point in our DFT code, 4 runs (174 atoms): 570 to 1,102 s each on 16 vCPUs (AMD EPYC, Intel Xeon)."]}